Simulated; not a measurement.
{"formula": "FeRu3", "space_group": "Pmmn", "property": "relaxed structure and formation energy", "method": {"name": "r²SCAN", "program": "dft", "known_error": "On magnetic metals in our tests, it missed measured formation enthalpies by 0.08 eV per atom and volumes by 2% on average. Its competing phases and elements may have used any of our builds. Put on one zero, their energies agreed within 0.13 meV per atom in nine of ten, but about one magnetic run in fifty ended in another state."}, "notes": ["A learned potential took the relaxation's first steps, and DFT finished it. No distortion of lower symmetry was looked for, except any that an order of spins or orbitals brings, so the crystal may be unstable against one.", "The hull is built from a list of measured and predicted phases of these elements, in the same method. Most of those were relaxed by a learned potential and then loosely by DFT, which in a few left the potential's cell as it was.", "In our tests the cohesive energies of 22 transition metals missed by 0.4 eV per atom on average, and a compound carries its elements' errors in proportion.", "The states at the Fermi level are averaged over about 0.1 eV.", "A label such as Ru1 counts that element's sites, in the structure's order.", "The formation energy is relative to ferromagnetic bcc Fe and hcp Ru.", "r²SCAN puts the magnetic metals Cr, Fe and Co too low in energy beside many of their compounds, so one that has been made can seem unstable, most of all where that element is among its competing phases. In our tests, the formation energies of CoSb, Co₂P, Zr₂Co, HfCo₂, FeGe, FeSi and Cr₃Si lay about 0.1 to 0.2 eV per atom above measured ones, but those of Pt's alloys with Cr or Fe (CrPt₃, FePt, FePt₃ and Fe₃Pt) lay about as far below.", "r²SCAN can give a metal moments that are too large, or that the real one lacks, and can choose the wrong order."], "structure": {"origin_choice": 2, "cell": {"a": 4.241, "b": 5.342, "c": 4.631}, "sites": [["Fe", "2a", 0.25, 0.25, 0.1616], ["Ru", "2b", 0.25, 0.75, 0.1585], ["Ru", "4e", 0.25, 0.5022, 0.6665]], "relaxed_in": "r²SCAN", "before_relaxation": {"source": "a calculated one from the Alexandria database", "space_group": "Pmmn", "origin_choice": 2, "cell": {"a": 4.228, "b": 5.347, "c": 4.65}, "sites": [["Fe", "2a", 0.25, 0.25, 0.1625], ["Ru", "2b", 0.25, 0.75, 0.1572], ["Ru", "4e", 0.25, 0.5013, 0.6707]]}}, "values": {"formation_energy_eV_per_atom": 0.085, "energy_above_hull_meV_per_atom": 85, "cohesive_energy_eV_per_atom": 5.8, "band_gap_eV": 0.0, "states_at_fermi_level_per_eV_per_atom": 0.8, "unenhanced_sommerfeld_coefficient_mJ_per_K2_per_mol_of_atoms": 1.88, "density_g_per_cm3": 11.37, "volume_Å3_per_atom": 13.11, "magnetic_order": "antiferromagnetic", "kind_of_order_is_decided_in_this_method": true, "net_moment_μB_per_formula_unit": 0.0, "dimensions_of_bonding": 3, "is_polar": false, "nearest_neighbours_Å": {"Fe–Ru": 2.59, "Ru–Ru": 2.62}, "neighbours": {"Fe": "12 Ru at 2.59 to 2.70 Å [anticuboctahedron]", "Ru1": "4 Fe (2 at 2.59 and 2 at 2.67 Å) and 8 Ru (2 at 2.63, 4 at 2.64 and 2 at 2.70 Å) [anticuboctahedron]", "Ru2": "8 Ru at 2.62 to 2.70 Å and 4 Fe (2 at 2.62, 1 at 2.66 and 1 at 2.70 Å) [anticuboctahedron]"}, "shortest_distances_of_other_pairs_Å": {"Fe–Fe": 3.72}, "lowest_mixture_of_other_formulas": [{"formula": "Ru", "share_of_atoms": 0.75}, {"formula": "Fe", "share_of_atoms": 0.25}], "energy_above_that_mixture_meV_per_atom": 85}, "notes_on_the_results": {"notes": ["Another structure of this formula, one built by analogy with a form of MnRu₃, in space group P6_3/mmc, lies 17 meV per atom above the crystal."]}, "run_times": {"relaxation_and_ground_state": ["The learned potential PET-OMat, first guess at the structure, which DFT may not use (8 atoms): 8 s on 4 vCPUs (AMD EPYC).", "r²SCAN single point, 2 runs (8 atoms, spin-polarised): 22 s (96 k-points) and 43 s (420 k-points, light settings) on 4 vCPUs (AMD EPYC).", "r²SCAN relaxation, 6 runs (spin-polarised): from 12 s (8 atoms, 360 k-points, 6 steps) to 26 s (16 atoms, 432 k-points, 4 steps) on 16 vCPUs (AMD EPYC), summing to 2.1 min.", "r²SCAN single point, 8 runs (8 atoms, light settings): from 7 s (420 k-points) to 23 s (420 k-points, spin-polarised) on 4 vCPUs (AMD EPYC), summing to 2.1 min.", "r²SCAN single point, 11 runs (spin-polarised): from 9 s (16 atoms, 245 k-points, light settings) to 28 s (16 atoms, 432 k-points) on 16 vCPUs (AMD EPYC), summing to 2.8 min.", "r²SCAN single point with band energies (16 atoms, 432 k-points, bands at 210 k-points, spin-polarised): 44 s on 16 vCPUs (AMD EPYC).", "Together these used 1.7 vCPU-hours."]}}